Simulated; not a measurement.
{"formula": "Li2TiO3", "space_group": "C2/c", "property": "Seebeck coefficient against doping and temperature", "of": {"carriers": "electrons"}, "method": {"name": "Boltzmann equation at a constant relaxation time, on r²SCAN's bands with spin–orbit coupling", "program": "The DFT code and BoltzTraP2 26.3.1", "known_error": "In our only tests with gaps over 1 eV in r²SCAN, on three oxides and TiCoSb, whose gaps reach 2.2 eV, it fell short of all 14 measured coefficients, typically by a third. Our checks add no k-points between the lines that a note describes, so a value can occasionally be off by several times what they show, above all where many bands cross near an edge, as in a supercell."}, "notes": ["Each mass is that of one parabolic band with as many electrons and the same conductivity or Seebeck coefficient.", "The values without an axis are for grains of all orientations side by side. In so low a symmetry the axes are the conductivity's principal ones, which are found anew at each doping and temperature.", "While one sign of carrier conducts, the coefficient depends on how the relaxation time changes with energy, and not on its length. The second set of values has scattering in proportion to the density of states, which in doped crystals missed measurements by more, nearly always falling short, and sometimes had the wrong sign.", "Doping only moves the Fermi level in the static crystal's bands, which is crude at 10²¹ per cm³. Phonon drag and polarons are left out, and whether the crystal can be so doped or so heated isn't calculated.", "The remaining notes are on the crystal's structure and ground state.", "In a wide-gap oxide of Ti, V, Nb, Ta, Mo or W, the gap in r²SCAN is typically 0 to 15% below the measured edge of absorption, by our tests."], "caution": "Some of these results are doubtful; see the notes after them.", "values": {"net_doping_per_cm3": [1e+18, 1e+19, 1e+20, 1e+21], "seebeck_coefficient_microvolt_per_K": {"300 K": [-670, -472, -280, -115], "600 K": [-776, -578, -380, -193], "900 K": [-834, -636, -438, -245]}, "seebeck_coefficient_with_scattering_by_density_of_states_microvolt_per_K": {"300 K": [-593, -395, -202, -44], "600 K": [-698, -500, -303, -116], "900 K": [-766, -568, -370, -178]}, "seebeck_coefficient_by_axis_microvolt_per_K": {"best conducting": {"300 K": [-666, -468, -275, -113], "600 K": [-774, -576, -379, -193], "900 K": [-836, -637, -440, -247]}, "second": {"300 K": [-675, -477, -284, -118], "600 K": [-784, -585, -388, -202], "900 K": [-845, -647, -449, -256]}, "third": {"300 K": [-672, -474, -281, -112], "600 K": [-765, -567, -370, -179], "900 K": [-811, -612, -414, -218]}}, "conductivity_over_relaxation_time_1e18_per_ohm_m_s": {"300 K": [0.012, 0.12, 1.2, 9.5], "600 K": [0.0072, 0.072, 0.71, 6.1], "900 K": [0.0047, 0.047, 0.47, 4.3]}, "conductivity_over_relaxation_time_by_axis_1e18_per_ohm_m_s": {"best conducting": {"300 K": [0.015, 0.15, 1.5, 12], "600 K": [0.0089, 0.089, 0.88, 7.6], "900 K": [0.0058, 0.058, 0.57, 5.3]}, "second": {"300 K": [0.013, 0.13, 1.3, 10], "600 K": [0.008, 0.08, 0.79, 6.9], "900 K": [0.0054, 0.054, 0.54, 5.0]}, "third": {"300 K": [0.0082, 0.082, 0.8, 6.4], "600 K": [0.0047, 0.047, 0.46, 4.0], "900 K": [0.0028, 0.028, 0.28, 2.5]}}, "fermi_level_above_the_conduction_band_bottom_eV": {"300 K": [-0.13, -0.07, -0.01, 0.07], "600 K": [-0.35, -0.23, -0.11, 0.02], "900 K": [-0.59, -0.41, -0.23, -0.05]}, "conductivity_mass_in_electron_masses": {"300 K": [2.3, 2.3, 2.4, 3.0], "600 K": [3.9, 3.9, 4.0, 4.6], "900 K": [6.0, 6.0, 6.1, 6.6]}, "seebeck_mass_in_electron_masses": {"300 K": [3.9, 3.9, 4.0, 4.2], "600 K": [4.5, 4.5, 4.5, 4.5], "900 K": [4.7, 4.7, 4.7, 4.7]}, "highest_power_factor_over_relaxation_time_1e10_W_per_m_K2_s": {"300 K": 14, "600 K": 23, "900 K": 26}, "doping_at_that_power_factor_per_cm3": {"300 K": 5e+20, "600 K": 1e+21, "900 K": 1e+21}, "seebeck_coefficient_at_that_power_factor_microvolt_per_K": {"300 K": -154, "600 K": -193, "900 K": -245}, "gap_of_these_bands_eV": 3.56}, "structure": {"cell": {"a": 5.047, "b": 8.761, "c": 9.694, "beta": 100.23}, "sites": [["Li", "4c", 0.25, 0.25, 0], ["Li", "4e", 0, 0.5842, 0.25], ["Li", "8f", 0.2396, 0.4203, 0.4995], ["Ti", "4e", 0, 0.2494, 0.25], ["Ti", "4e", 0, 0.9172, 0.25], ["O", "8f", 0.1057, 0.0842, 0.1365], ["O", "8f", 0.1389, 0.406, 0.1341], ["O", "8f", 0.1401, 0.2371, 0.6364]], "relaxed_in": "r²SCAN", "starting_structure": "a measured one from the Crystallography Open Database"}, "ground_state": {"method": "r²SCAN", "program": "dft", "energy_above_hull_meV_per_atom": 0, "magnetic_order": "none"}, "notes_on_the_results": {"notes": ["The bands have a gap of 3.56 eV, against a gap of 3.56 eV without spin–orbit coupling.", "Within 0.3 eV of their bottom, the conduction bands have minima at the zone-boundary point k = (0.5, 0.5, −0.5) (2 valleys), at the zone-boundary point k = (0, 1, 0) (one valley, 0.04 eV higher), at a point near k = (0.27, 0.99, 0.1) (2 valleys, 0.15 eV higher), at the zone-boundary point k = (0, 1, 0.5) (one valley, 0.15 eV higher) and further off at other points. Here k is in the reciprocal axes of the conventional cell. Valleys with a barrier of under 15 meV between them count as one. Where two bands cross, the interpolation can make the crossing look like a valley.", "The sums count the calculated bands' states within 1.2 eV of the band edges, with BoltzTraP2's limit on the Fermi function's argument (fd._FD_XMAX) set to 60. For the second set, our script finds the mean squared velocity at each energy in bins of 0.005 meV, on up to eight randomly shifted k-meshes.", "BoltzTraP2 interpolated the bands from 2,680 k-points that symmetry leaves distinct, and misses further points near the edges by about 1 meV. The crystal's lattice planes lie up to 9.5 Å apart, so each k-point near a band edge was put on a line of 16 across the zone, at right angles to those planes. As a check, the sums were repeated with lines of half as many, and with a Fourier series that is smoother from one line to the next, each time with other random shifts. That changes the given tables of Seebeck coefficients and conductivities by 2% or less, with a coefficient's size taken as at least 86 μV/K and at most 500.", "The highest power factor is sought among the dopings of 10¹⁷ to 10²¹ per cm³ that give the coefficient the carriers' own sign, and leave the Fermi level within 0.5 eV of the gap. At 600 and 900 K it is still rising at one of those limits."]}, "run_times": {"this_property": ["r²SCAN+SOC single point with band energies, 2 runs (24 atoms, 50 k-points): 27 s (bands at 72 k-points) and 50 s (bands at 199 k-points) on 16 vCPUs (AMD EPYC).", "r²SCAN+SOC single point with band energies, 11 runs (24 atoms, 50 k-points): from 47 s to 2.9 min (both of those: bands at 223 k-points) on 16 vCPUs (Intel Xeon), summing to 21 min.", "BoltzTraP2, band interpolation and Boltzmann transport, 3 runs (24 atoms, 26 bands): from 33 s (1,344 irreducible k-points) to 73 s (2,680 irreducible k-points) on 4 vCPUs, summing to 2.9 min.", "BoltzTraP2, band interpolation and search for valleys (24 atoms, 26 bands, 231 irreducible k-points): 2 s on 4 vCPUs (Intel Xeon).", "Together these used 6.2 vCPU-hours."]}}